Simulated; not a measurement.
{"material": "amorphous SiO₂/largely crystalline HfO₂ with an oxide layer of 50% Ga and 50% Sc", "family": "dipole layers between amorphous silica and largely crystalline hafnia", "design": {"dopant": "Ga", "codopant": "Sc", "share": 50}, "added_cations_1e14_per_cm2": {"Ga": 3.63, "Sc": 3.63}, "method": "Learned potentials made this structure. NEP89 quenched the two films, and PET-MAD relaxed them, and then, with every mass set to 25 u, melted the middle of the stack at 5000 K, held it at 3200 K for 4.5 ps, cooled it to 1400 K in 9 ps and then to 100 K, and relaxed it. r²SCAN at 500 eV (PAW, Γ point, dipole correction) then relaxed it for up to 12 steps, towards 0.12 eV/Å. Atoms tagged 0 stayed where the potentials put them, and those tagged 2 moved as one body. The undoped stacks' and crystalline oxides' values were calculated beforehand in the DFT code, with the same PAW files. A threshold shift is the vacuum step of a blank, which is the same stack with a layer of HfO₂, less this stack's.", "check_against_measurements": "This method missed its check: for six elements, differences between mean shifts were 0.32 V off, where 0.25 was allowed and predicting no change gives 0.44. That supports a large change's direction, and not its size. The other quantities are unchecked. No measured shift was compared for Ga. Measured with Sc alone, in other stacks: −0.05 V for a whole film of its oxide, with fixed charge taken out (Adachi et al., ECS Transactions 11(4), 157, 2007).", "limits": "There is no silicon channel, gate metal or fixed charge, and the layer was put at the interface by hand. The potentials have no explicit long-range electrostatics. PET-MAD's energies favour large dipoles more than r²SCAN's do, so it probably exaggerates differences between layers. The slab's free faces can set its gap. The melt's height is fixed by an assumed volume for each oxide, which the added thickness mostly repeats.", "note": "This is one small glass. Its step scatters from glass to glass by 0.6 to 1.2 V, depending on the layer, so only the mean of many is a prediction. A state's shares are as the DFT code divides it among the atoms, and another division would give other shares.", "zero_of_the_shifts": "The blank only adds HfO₂ to HfO₂, which should shift nothing, yet its vacuum step lies 0.26 ± 0.05 V from that of the stack with no layer, for an unknown cause. So the zero of these shifts is unsure by about that much, and those from the blank were mostly more negative than the measured ones. This layer's mean shift is negative from the blank and positive from the stack with no layer, so the calculation doesn't show which way it moves a threshold.", "threshold_shift_of_all_cells_V": {"mean": -0.052, "standard_error": 0.061, "cells": 126, "mean_from_the_stack_with_no_layer": 0.207}, "r2SCAN": {"vacuum_step_hafnia_less_silica_eV": -1.599, "slab_gap_eV": 4.071, "highest_filled_state_shares": {"O": 0.94, "Si": 0.0, "Hf": 0.03, "Sc": 0.02, "Ga": 0.01}, "lowest_empty_state_shares": {"O": 0.44, "Si": 0.01, "Hf": 0.19, "Sc": 0.14, "Ga": 0.22}, "threshold_shift_V": -0.027, "largest_force_left_eV_per_angstrom": 0.113, "dopants": {"Ga": {"effective_coordination_number": 4.11, "oxygen_bond_angstrom": 1.889, "share_of_its_oxygens_on_Si": 0.25, "share_of_its_oxygens_on_Hf": 0.56}, "Sc": {"effective_coordination_number": 4.65, "oxygen_bond_angstrom": 2.074, "share_of_its_oxygens_on_Si": 0.5, "share_of_its_oxygens_on_Hf": 0.38}}, "Si_O_Si_bridges": 43, "oxygens_on_one_Si": 10, "O_O_bonds": 0}, "structure_from_the_learned_potentials": {"cell_angstrom": [10.5, 10.5, 29.0], "elements": "O O O Si O Si Si Si O O O O O O Si O Si Si O O O O O O Si O Si O O Si Si Si O Si O O O Si Si O O O O O O O O Si O O O Si O Si O O O O O O Si O Si O Si O Si O Si O Si O O O O O O O Hf O O O O O O Hf Hf Hf O Hf O Hf O O Hf O O O O O O O O O O Hf O O Hf O O O O Hf O Hf Hf O O O O Hf O Hf O O Hf O O O Hf Hf O O Hf Hf Hf Hf O Hf Hf O O Hf O Sc Ga Sc O O Ga O O O O Sc O Ga O Ga O O O Sc", "tags": "10100011111111100111100011000101010111110011101110101110000000100111000011211211212212221111122212121121122211221111222221211221111121222221222111111111111111111111", "positions_angstrom": [[5.152, 8.095, 11.55], [4.009, 0.845, 5.921], [9.624, 0.297, 12.151], [4.506, 9.771, 6.036], [3.148, 3.468, 6.388], [2.521, 4.906, 6.985], [3.189, 4.993, 9.947], [8.862, 3.002, 9.388], [4.784, 10.475, 12.445], [9.493, 5.913, 10.933], [5.523, 6.176, 14.375], [8.929, 7.979, 12.514], [1.714, 5.437, 10.485], [8.317, 5.738, 13.46], [3.281, 3.063, 14.253], [4.399, 2.02, 8.281], [7.486, 9.611, 6.227], [4.159, 2.09, 9.892], [3.317, 1.986, 13.048], [3.216, 0.936, 10.556], [2.756, 4.53, 13.665], [7.993, 0.663, 6.086], [10.472, 0.589, 6.47], [8.596, 8.468, 5.813], [5.731, 9.602, 11.503], [7.009, 6.429, 11.115], [9.773, 7.464, 6.369], [3.448, 8.718, 5.325], [9.188, 4.302, 8.498], [3.342, 0.648, 12.153], [3.411, 1.947, 6.983], [8.36, 6.462, 11.991], [0.634, 7.739, 5.479], [9.484, 1.974, 12.078], [2.069, 1.305, 7.642], [2.277, 10.014, 15.154], [0.632, 6.139, 12.785], [8.747, 9.466, 11.749], [0.557, 6.36, 11.14], [7.865, 2.197, 12.298], [2.666, 6.396, 6.277], [0.243, 10.16, 8.866], [8.93, 9.023, 10.186], [3.372, 3.443, 10.282], [10.393, 2.857, 13.083], [9.349, 5.873, 6.296], [5.797, 9.92, 9.908], [2.063, 9.111, 13.804], [0.7, 7.823, 10.396], [8.902, 1.745, 8.364], [5.55, 1.966, 10.703], [9.834, 4.478, 7.01], [4.392, 5.809, 10.632], [6.692, 2.905, 11.367], [9.848, 2.527, 10.584], [1.863, 9.152, 7.165], [10.144, 7.732, 7.946], [6.03, 9.548, 5.454], [9.42, 3.087, 6.204], [0.948, 4.583, 7.158], [9.185, 1.55, 6.764], [3.348, 5.159, 8.342], [5.561, 6.895, 10.548], [7.209, 9.273, 7.79], [2.166, 7.961, 6.05], [2.9, 7.768, 13.79], [10.267, 8.66, 9.315], [7.458, 3.432, 10.041], [1.078, 0.036, 7.526], [4.611, 9.432, 7.634], [5.838, 8.989, 8.588], [5.655, 7.423, 8.976], [8.811, 2.604, 18.108], [0.394, 5.089, 15.255], [1.686, 4.35, 23.623], [5.622, 5.943, 18.053], [8.271, 7.686, 19.806], [4.125, 0.841, 23.673], [9.785, 0.869, 18.425], [6.067, 2.472, 17.941], [1.721, 2.604, 21.666], [0.996, 10.051, 17.886], [1.685, 0.85, 23.619], [6.938, 7.845, 23.624], [0.593, 1.02, 19.935], [5.563, 4.345, 22.15], [0.314, 4.347, 22.148], [8.231, 6.094, 23.248], [0.557, 4.265, 20.068], [7.23, 2.631, 19.587], [3.795, 9.609, 18.178], [1.97, 5.97, 19.627], [2.192, 10.074, 12.513], [4.128, 4.343, 23.674], [5.562, 0.843, 22.151], [9.376, 0.846, 23.675], [0.451, 8.727, 14.067], [1.723, 9.595, 21.665], [8.368, 4.363, 19.896], [9.378, 4.345, 23.673], [0.876, 3.097, 17.797], [0.586, 7.945, 19.931], [9.694, 2.598, 21.858], [3.561, 2.472, 17.834], [8.344, 0.802, 19.821], [8.229, 9.593, 23.249], [9.699, 9.598, 21.86], [4.446, 2.593, 21.86], [7.28, 9.507, 19.591], [3.188, 5.074, 16.582], [6.973, 6.096, 21.664], [9.697, 6.096, 21.854], [3.145, 0.899, 19.792], [0.501, 9.704, 15.946], [5.773, 7.965, 19.783], [9.769, 4.357, 18.473], [8.228, 2.595, 23.25], [4.448, 9.592, 21.857], [6.974, 9.59, 21.666], [6.937, 4.347, 23.62], [1.687, 7.844, 23.617], [4.707, 0.885, 18.369], [1.724, 6.092, 21.661], [9.792, 7.555, 18.384], [8.522, 5.98, 17.942], [4.448, 6.093, 21.857], [0.312, 0.849, 22.15], [0.628, 5.934, 18.129], [5.84, 0.803, 20.024], [5.908, 4.26, 20.064], [2.169, 9.605, 19.484], [2.146, 2.688, 19.452], [9.379, 7.844, 23.67], [3.038, 7.614, 19.325], [0.315, 7.844, 22.145], [5.566, 7.843, 22.15], [2.979, 6.092, 23.246], [2.978, 2.595, 23.249], [4.128, 7.842, 23.674], [7.031, 5.968, 19.543], [2.979, 9.592, 23.248], [6.971, 2.594, 21.667], [6.935, 0.844, 23.62], [4.949, 4.032, 17.133], [4.632, 7.561, 16.409], [9.938, 6.95, 14.487], [4.549, 7.826, 18.241], [3.656, 6.405, 14.912], [10.394, 7.873, 16.413], [6.651, 4.608, 16.139], [7.872, 9.674, 16.53], [4.705, 3.32, 15.044], [6.461, 10.06, 17.699], [7.816, 8.092, 15.684], [3.127, 4.423, 19.533], [6.448, 4.488, 14.105], [5.997, 3.973, 12.303], [1.633, 4.069, 16.348], [2.052, 2.674, 15.24], [0.854, 4.359, 13.563], [9.334, 0.346, 16.201], [8.916, 9.448, 18.223], [7.214, 9.802, 12.094], [6.439, 6.682, 16.145]]}, "structure_after_r2SCAN": {"cell_angstrom": [10.5, 10.5, 29.0], "elements": "O O O Si O Si Si Si O O O O O O Si O Si Si O O O O O O Si O Si O O Si Si Si O Si O O O Si Si O O O O O O O O Si O O O Si O Si O O O O O O Si O Si O Si O Si O Si O Si O O O O O O O Hf O O O O O O Hf Hf Hf O Hf O Hf O O Hf O O O O O O O O O O Hf O O Hf O O O O Hf O Hf Hf O O O O Hf O Hf O O Hf O O O Hf Hf O O Hf Hf Hf Hf O Hf Hf O O Hf O Sc Ga Sc O O Ga O O O O Sc O Ga O Ga O O O Sc", "tags": "10100011111111100111100011000101010111110011101110101110000000100111000011211211212212221111122212121121122211221111222221211221111121222221222111111111111111111111", "positions_angstrom": [[5.187, 8.055, 11.565], [4.009, 0.845, 5.921], [9.579, 0.258, 12.113], [4.506, 9.771, 6.036], [3.148, 3.468, 6.388], [2.521, 4.906, 6.985], [3.155, 4.974, 9.935], [8.841, 3.003, 9.373], [4.704, 10.419, 12.422], [9.445, 5.877, 10.835], [5.43, 6.128, 14.168], [8.832, 7.918, 12.427], [1.652, 5.386, 10.406], [8.262, 5.671, 13.36], [3.206, 3.046, 14.119], [4.399, 2.02, 8.281], [7.486, 9.611, 6.227], [4.15, 2.076, 9.876], [3.26, 1.946, 12.943], [3.198, 0.906, 10.471], [2.672, 4.497, 13.505], [7.993, 0.663, 6.086], [10.472, 0.589, 6.47], [8.596, 8.468, 5.813], [5.698, 9.58, 11.496], [6.959, 6.328, 11.032], [9.773, 7.464, 6.369], [3.448, 8.718, 5.325], [9.188, 4.302, 8.498], [3.281, 0.604, 12.061], [3.411, 1.947, 6.983], [8.303, 6.397, 11.894], [0.634, 7.739, 5.479], [9.439, 1.927, 12.043], [2.069, 1.305, 7.642], [2.174, 9.962, 14.955], [0.56, 6.087, 12.695], [8.693, 9.434, 11.704], [0.506, 6.32, 11.058], [7.824, 2.175, 12.256], [2.666, 6.396, 6.277], [0.243, 10.16, 8.866], [8.888, 9.018, 10.14], [3.378, 3.432, 10.283], [10.351, 2.776, 13.066], [9.349, 5.873, 6.296], [5.773, 9.901, 9.909], [1.969, 9.059, 13.603], [0.664, 7.808, 10.378], [8.902, 1.745, 8.364], [5.539, 1.901, 10.68], [9.834, 4.478, 7.01], [4.308, 5.841, 10.633], [6.658, 2.871, 11.318], [9.818, 2.53, 10.574], [1.863, 9.152, 7.165], [10.144, 7.732, 7.946], [6.03, 9.548, 5.454], [9.42, 3.087, 6.204], [0.948, 4.583, 7.158], [9.185, 1.55, 6.764], [3.348, 5.159, 8.342], [5.524, 6.869, 10.525], [7.209, 9.273, 7.79], [2.166, 7.961, 6.05], [2.793, 7.716, 13.538], [10.249, 8.664, 9.302], [7.421, 3.413, 9.997], [1.078, 0.036, 7.526], [4.611, 9.432, 7.634], [5.838, 8.989, 8.588], [5.655, 7.423, 8.976], [8.66, 2.628, 17.845], [0.278, 5.056, 15.115], [1.539, 4.374, 23.347], [5.448, 6.05, 17.846], [8.128, 7.724, 19.552], [3.978, 0.865, 23.397], [9.644, 0.897, 18.155], [5.925, 2.46, 17.679], [1.574, 2.628, 21.391], [0.842, 10.046, 17.623], [1.538, 0.874, 23.344], [6.79, 7.869, 23.348], [0.454, 1.029, 19.668], [5.415, 4.368, 21.874], [0.167, 4.371, 21.872], [8.084, 6.117, 22.972], [0.405, 4.291, 19.798], [7.09, 2.641, 19.308], [3.648, 9.606, 17.917], [1.822, 5.981, 19.356], [2.096, 10.049, 12.335], [3.98, 4.367, 23.398], [5.415, 0.866, 21.875], [9.228, 0.87, 23.4], [0.359, 8.684, 13.846], [1.576, 9.619, 21.39], [8.219, 4.391, 19.623], [9.231, 4.369, 23.397], [0.72, 3.077, 17.575], [0.445, 7.968, 19.67], [9.547, 2.622, 21.582], [3.41, 2.496, 17.614], [8.21, 0.826, 19.555], [8.082, 9.617, 22.973], [9.552, 9.622, 21.584], [4.298, 2.617, 21.584], [7.128, 9.542, 19.326], [3.059, 5.094, 16.394], [6.825, 6.12, 21.388], [9.55, 6.12, 21.578], [3.004, 0.895, 19.533], [0.356, 9.729, 15.678], [5.618, 8.017, 19.546], [9.612, 4.379, 18.202], [8.081, 2.619, 22.975], [4.3, 9.616, 21.582], [6.826, 9.614, 21.391], [6.79, 4.371, 23.344], [1.54, 7.868, 23.341], [4.551, 0.894, 18.103], [1.576, 6.116, 21.385], [9.649, 7.586, 18.13], [8.377, 6.024, 17.688], [4.3, 6.117, 21.582], [0.164, 0.873, 21.874], [0.48, 5.956, 17.872], [5.696, 0.821, 19.755], [5.754, 4.276, 19.752], [2.023, 9.611, 19.217], [2.003, 2.687, 19.212], [9.232, 7.867, 23.394], [2.895, 7.62, 19.069], [0.167, 7.868, 21.869], [5.418, 7.866, 21.875], [2.831, 6.116, 22.97], [2.83, 2.619, 22.973], [3.98, 7.866, 23.398], [6.904, 6.006, 19.281], [2.832, 9.616, 22.972], [6.824, 2.618, 21.392], [6.787, 0.868, 23.344], [4.812, 4.081, 17.008], [4.464, 7.572, 16.135], [9.849, 6.908, 14.334], [4.403, 7.83, 17.98], [3.546, 6.359, 14.672], [10.262, 7.897, 16.172], [6.523, 4.66, 16.035], [7.728, 9.73, 16.282], [4.613, 3.326, 14.923], [6.306, 10.089, 17.438], [7.666, 8.148, 15.454], [2.979, 4.44, 19.276], [6.388, 4.438, 14.02], [5.925, 3.939, 12.216], [1.53, 4.06, 16.18], [1.968, 2.658, 15.09], [0.772, 4.312, 13.446], [9.194, 0.388, 15.944], [8.762, 9.475, 17.962], [7.179, 9.813, 12.079], [6.29, 6.744, 15.894]]}, "run_times": ["melt and quench of 2 cells with the learned potential PET-MAD, 64 runs (164 atoms): 2,582 to 6,351 s each on 4 vCPUs (AMD EPYC, Intel Xeon).", "r²SCAN relaxation, 127 runs (164 atoms): 113 to 1,102 s each on 16 vCPUs (AMD EPYC, Intel Xeon).", "HSE06 single point, 4 runs (164 atoms): 692 to 893 s each on 16 vCPUs (AMD EPYC, Intel Xeon)."]}